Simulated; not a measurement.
{"formula": "Cs2Bi2US6", "space_group": "C2/m", "property": "refractive index and optical absorption", "method": {"name": "r²SCAN+rVV10 by independent particles, moved to HSE06's gap, without excitons, local fields, phonons or spin–orbit coupling", "program": "dft", "known_error": "In our test on PbTe, whose gap spin–orbit coupling nearly closes, this method falsely made it a solar cell of 28% efficiency."}, "notes": ["Spin–orbit coupling, which is left out, splits a partly filled f shell, and may change the gap and this spectrum markedly.", "The onsets share the error of HSE06's gap. We have no test on such magnets, and in our tests on four magnetic dioxides of actinides HSE06 missed the measured gap by 0.3 eV on average.", "The remaining notes are on the crystal's structure and ground state.", "A partly filled 5f shell has several states in r²SCAN, and a calculation can end in one that is up to 0.1 eV per atom above the lowest, with another gap and another ranking of the magnetic orders.", "The ground state's moments on uranium are the spins alone, without the orbital moments that spin–orbit coupling brings. The real moments on uranium, and their order, may be quite different, or they may vanish.", "r²SCAN puts the filled 5f levels of uranium too high and the empty ones too low, so the real gap may be much wider than r²SCAN's.", "The ground state's two gaps alone don't show whether spin–orbit coupling has inverted the bands.", "With spin–orbit coupling a gap in r²SCAN+rVV10 is usually too narrow, unless the bands are inverted, so it needn't be nearer the real one than the gap without.", "r²SCAN+rVV10 can choose the wrong magnetic order, or give one to a crystal that really has none."], "caution": "Some of these results are doubtful; see the notes after them.", "values": {"refractive_index_at_long_wavelengths": 2.32, "electronic_permittivity": 5.37, "refractive_index_at_589_nm": 2.43, "refractive_index_at_589_nm_by_polarisation": {"perpendicular to the ab plane": 2.25, "along b": 2.51, "along a": 2.51}, "birefringence_at_long_wavelengths": 0.212, "birefringence_at_589_nm": 0.259, "abbe_number": null, "onset_of_direct_absorption_at_1_per_μm_eV": 3.18, "onset_above_band_gap_eV": 0.48, "onset_of_direct_absorption_at_10_per_μm_eV": 4.52, "direct_absorption_at_589_nm_per_μm": 0, "efficiency_of_an_ideal_solar_cell_0.5_μm_thick_by_direct_absorption_percent": 2.8}, "structure": {"cell": {"a": 7.088, "b": 12.218, "c": 8.525, "beta": 106.63}, "sites": [["Cs", "4g", 0, 0.1705, 0], ["Bi", "4h", 0, 0.3325, 0.5], ["U", "2c", 0, 0, 0.5], ["S", "4i", 0.2581, 0, 0.317], ["S", "8j", 0.2261, 0.1611, 0.6847]], "relaxed_in": "r²SCAN+rVV10", "starting_structure": "a calculated one from the Alexandria database"}, "ground_state": {"method": "r²SCAN+rVV10", "program": "dft", "energy_above_hull_meV_per_atom": 0, "magnetic_order": "antiferromagnetic"}, "notes_on_the_results": {"notes": ["Spin–orbit coupling takes much of r²SCAN+rVV10's gap, so this spectrum, which lacks it, may be far from the real one.", "Every transition is moved up by 1.61 eV, which makes the least direct gap 2.70 eV, as in HSE06. That is also its band gap.", "The transition across r²SCAN+rVV10's least direct gap is forbidden or nearly so: its Kane energy 2|p|²/m is under 0.01 eV. The first transition at that point whose mean Kane energy is 1 eV or more lies 2.26 eV higher.", "Direct absorption that is under 1 per μm, but can still matter in a thick piece, begins at the least direct gap of 2.70 eV.", "Some polarisation reaches 1 per μm at 3.17 eV, and at 4.05 eV all of them do, a spread of 0.88 eV. The first polarisation lies along a and the last at 6° from c, 78° apart. In between, the strongest absorption falls back to 0.71 per μm, at 3.56 eV.", "Up to 10 eV, the mean ε₂, smoothed by 0.1 eV, has peaks of 12 at 5.6 eV and 4.9 at 9.3 eV.", "The mean index rises by 0.0899 from 656 to 486 nm, for an Abbe number of 15.9, which doesn't count, since the crystal absorbs at or near those wavelengths.", "Sunlight (AM1.5G) offers 4.0 mA/cm² above the band gap of 2.70 eV, of which a film 500 nm thick on a mirror, with no reflection at its front, absorbs 1.3. With only the radiative loss of a perfect absorber with that gap, a film's efficiency would be 2.8%. That is as uncertain as the absorption near the edge.", "The shift exceeds the gap that it corrects, so the strength of the absorption near the edge is uncertain. Where that absorption is strong, the index is uncertain too, even at long wavelengths. In a magnet one shift for all transitions is crude, and those within an ion's own shell, which colour many such crystals, are missing. With Bi and uranium, spin–orbit coupling could lower the edge by anything from almost nothing to about 1.2 eV, and no value from this spectrum is corrected for that. If p, d or f levels of Bi and uranium form a band edge, spin–orbit coupling mixes them, which can brighten a weak or forbidden transition, though not one that parity forbids, and can shrink the spread between polarisations. r²SCAN+rVV10 misplaces the f levels of uranium, so the transitions from or to them are unreliable.", "The remaining notes are on the crystal's structure and ground state.", "The spins lie 7.1 Å or more apart and hardly couple, so they would be paramagnetic at all but the lowest temperatures."]}, "run_times": {"this_property": ["HSE06 single point with band energies, with its SCF unconverged (22 atoms, 12 k-points, bands at 8 k-points, spin-polarised): 1.8 min on 32 vCPUs (Intel Xeon).", "HSE06 single point with band energies, 2 runs (22 atoms, 12 k-points, bands at 8 k-points, spin-polarised): 20 to 25 min each on 32 vCPUs (Intel Xeon).", "PBEsol+U single point, 2 runs (22 atoms, 4 k-points, spin-polarised): 23 s to 2.0 min each on 4 vCPUs (Intel Xeon).", "PBEsol+U search for the lowest filling of the orbitals (22 atoms, 4 k-points, spin-polarised, light settings): 2.1 min on 4 vCPUs (Intel Xeon).", "r²SCAN+rVV10 single point with independent-particle optics, 2 runs (22 atoms, 64 k-points, spin-polarised): 4.2 min (1 k-point for the optics, 60 empty bands) and 58 min (146 empty bands, k·p interpolation between the k-points) on 16 vCPUs (Intel Xeon).", "Together these used 42 vCPU-hours."]}}